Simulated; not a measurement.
{"formula": "SrBi2Nb2O9", "space_group": "Cmc2_1", "property": "each d shell's own U and V, and the gap and moments with them", "method": {"name": "linear response for U and V, starting from the crystal as relaxed in r²SCAN", "program": "dft", "settings": {"element": "Nb"}, "run_in": "PBEsol+U+V", "as_run": ["The DFT code calculated U and V by linear response in PBEsol, without spin and with no atom moved, and repeated that until they were self-consistent."], "by_quantity": ["band gap: PBEsol with its own U and V"], "in_general": "U, the repulsion within a d shell, and V, that with the ligands' p shells, come from their occupations' response to shifted levels, self-consistently in PBEsol, on the ground state's structure and magnetic order. A U belongs to its functional and orbitals, here the 2+ ions'. Gaps missed measured ones by 0.7 eV on average. A 3d oxide's valence top can be falsely O p, as in LiCoO₂. The DFT code calculates the states, their responses and each U and V. Our own scripts take means, gaps and orbitals' shares from its outputs, and the middle of any V that it gives only as a range.", "caveats": ["U and V are calculated, but the orbitals on which they act were chosen here partly for giving gaps nearer to some measured ones, perhaps including this crystal's."]}, "notes": ["The DFT code calculated U and V by linear response in PBEsol, without spin and with no atom moved, and repeated that until they were self-consistent."], "structure": {"cell": {"a": 24.981, "b": 5.573, "c": 5.591}, "sites": [["Sr", "4a", 0, 0.25, 0], ["Bi", "8b", 0.1998, 0.2188, 0.078], ["Nb", "8b", 0.0835, 0.2504, 0.4966], ["O", "4a", 0, 0.297, 0.4636], ["O", "8b", 0.0675, 0.0188, 0.7378], ["O", "8b", 0.0847, 0.4754, 0.1987], ["O", "8b", 0.1567, 0.1833, 0.4613], ["O", "8b", 0.2501, 0.479, 0.2829]], "relaxed_in": "r²SCAN", "starting_structure": "a calculated one from the Materials Project"}, "values": {"mean_U_by_linear_response_in_eV": 4.37, "mean_V_to_the_ligands_by_linear_response_in_eV": 1.32, "band_gap_by_PBEsol+U+V_in_eV": 3.04, "largest_moment_of_an_atom_by_PBEsol+U+V_in_μB": 0, "d_share_of_the_valence-band_top_by_PBEsol+U+V_in_%": 1}, "notes_on_the_results": {"notes": ["U: Nb 4.37 eV. V: Nb–O 1.35 eV at 1.88 Å and 1.21 eV at 2.12 Å, with 1.25 to 1.42 eV at lengths between.", "Raising the d levels of one Nb atom drives electrons out of its shell at 0.380 per eV with the potential held, and at 0.161 once the other electrons have responded. U is roughly the difference of those two rates' reciprocals.", "Occupations of the natural d orbitals, out of 1: Nb, 2.82 electrons, 0.34, 0.32, 0.26 × 2, 0.23 of each spin.", "Band gap: U and V give 3.04 eV, the same U alone gives 2.87 eV, and plain PBEsol gives 2.41 eV.", "Within 0.3 eV of the k-mesh's band edges, the valence band is 87% O p, and the conduction band 6% O p, 5% Nb d and 89% other orbitals. Here d is counted on the 2+ ions' orbitals, and the other orbitals are all the rest, such as s bands and the other cations' empty shells."]}, "run_times": {"this_calculation": ["PBEsol+U+V self-consistent Hubbard parameters by DFPT with ground states and bands (28 atoms, 6 k-points, 9-point q-mesh): 9.8 min on 32 vCPUs (Intel Xeon)."]}}